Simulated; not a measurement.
{"formula": "Ba2Cu3O6", "space_group": "P2/m", "property": "Bader charges", "method": {"name": "r²SCAN, with Bader's analysis of the density", "program": "our DFT code", "known_error": "In our tests on over 100 crystals, our DFT code's and VASP's mean charges of an element differed by 0.01 e in the median, and by about 0.3 e at most, in perchlorates, where our DFT code's match a calculation with all the electrons."}, "notes": ["Sites are numbered by element in the order of the structure's list, and are given only where an element's atoms differ by 0.05 e or more.", "A Bader charge is not an oxidation state: in a salt it's usually smaller, and in an alloy it also counts how the atoms share the space.", "Our own script averages the atoms' charges, and gives any maximum of the density on a bond between two like atoms of a non-metal or metalloid to those atoms.", "The remaining notes are on the crystal's structure and ground state.", "r²SCAN can choose the wrong magnetic order, or give one to a crystal that really has none."], "caution": "The crystal's structure or ground state is in some doubt; see the notes after the results.", "structure": {"cell": {"a": 8.202, "b": 7.403, "c": 12.619, "beta": 115.54}, "sites": [["Ba", "2m", 0.0965, 0, 0.2472], ["Ba", "2m", 0.4594, 0, 0.7503], ["Ba", "2n", 0.2007, 0.5, 0.7465], ["Ba", "2n", 0.2386, 0.5, 0.2492], ["Cu", "2i", 0, 0.2497, 0], ["Cu", "2k", 0, 0.2555, 0.5], ["Cu", "4o", 0.3354, 0.248, 0.5], ["Cu", "4o", 0.3337, 0.2516, 0.0003], ["O", "4o", 0.1034, 0.2695, 0.3877], ["O", "4o", 0.1002, 0.2641, 0.8886], ["O", "4o", 0.2472, 0.2548, 0.6088], ["O", "4o", 0.248, 0.2348, 0.1119], ["O", "4o", 0.4287, 0.2528, 0.8932], ["O", "4o", 0.4274, 0.2302, 0.3908]], "relaxed_in": "r²SCAN", "starting_structure": "a calculated one from the Materials Project"}, "values": {"mean_charges_e": {"Ba": 1.61, "Cu": 1.17, "O": -1.12}, "charges_of_unlike_sites_e": {"Cu1": 1.06, "Cu2": 1.09, "Cu3": 1.2, "Cu4": 1.22, "O1": -1.14, "O2": -1.15, "O3": -1.13, "O4": -1.15, "O5": -1.06, "O6": -1.09}, "mean_basin_volumes_Å3": {"Ba": 24.5, "Cu": 12.2, "O": 14.6}}, "ground_state": {"method": "r²SCAN", "program": "our DFT code", "energy_above_hull_meV_per_atom": 0, "magnetic_order": "antiferromagnetic"}, "notes_on_the_results": {"notes": ["The remaining notes are on the crystal's structure and ground state.", "The crystal's relaxation moved far from the starting structure.", "Without a U, the gap in r²SCAN of a compound with moments on an open d shell can be several times too narrow."]}, "run_times": {"this_property": ["Our DFT code, r²SCAN single point with Bader charges (44 atoms, 60 k-points, spin-polarised): 3.4 min on 16 vCPUs (AMD EPYC)."]}}